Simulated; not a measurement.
{"formula": "LaZnAl", "space_group": "Pnma", "property": "plasma frequency and Fermi velocity", "method": {"name": "r²SCAN", "program": "The DFT code and BoltzTraP2 26.3.1", "known_error": "In our tests on 28 metals, its plasma frequencies missed the measured ones by 13% in the median and were mostly too high, most of all in the magnets Fe and FeSn, at 1.7 and 2.6 times the measured."}, "notes": ["BoltzTraP2 interpolated the bands from 2268 irreducible k-points. The sums over the Fermi surface are at 300 K, without spin–orbit coupling. The plasma frequency is Drude's, unscreened. All electrons are taken to have one mean free path λ, which isn't calculated. Correlations that make electrons heavier are left out."], "structure": {"cell": {"a": 7.789, "b": 4.678, "c": 7.568}, "sites": [["La", "4c", 0.0092, 0.25, 0.2048], ["Zn", "4c", 0.3157, 0.25, 0.9176], ["Al", "4c", 0.1886, 0.25, 0.5936]], "relaxed_in": "r²SCAN", "starting_structure": "a calculated one from the Open Quantum Materials Database"}, "values": {"plasma_frequency_eV": 2.16, "rms_fermi_velocity_1e5_m_per_s": 3.78, "resistivity_times_mean_free_path_1e-16_ohm_m2": 43.4, "lowest_plasma_frequency_eV": 2.06, "highest_plasma_frequency_eV": 2.26, "resistivity_times_mean_free_path_along_best_axis_1e-16_ohm_m2": 41.4, "resistivity_times_mean_free_path_along_worst_axis_1e-16_ohm_m2": 46.0}, "ground_state": {"method": "r²SCAN", "program": "dft", "energy_above_hull_meV_per_atom": 0, "magnetic_order": "none"}, "notes_on_the_results": {"notes": ["The plasma frequency is 2.26 eV along b, 2.16 along c and 2.06 along a, with a root mean square of 2.16. On their own k-mesh, these sums have 0.29 states per eV and atom at the Fermi level.", "The resistivity times λ is 41.4 × 10⁻¹⁶ Ω m² along b, 43.0 along c and 46.0 along a, with a harmonic mean of 43.4."]}, "run_times": {"this_property": ["r²SCAN single point with band energies, 9 runs (12 atoms, 160 k-points): from 10 s (bands at 60 k-points) to 70 s (bands at 2,268 k-points) on 16 vCPUs (AMD EPYC), summing to 3.6 min.", "BoltzTraP2, band interpolation and Boltzmann transport, 5 runs (12 atoms, 6 bands): from 3 s (60 irreducible k-points) to 35 s (2,268 irreducible k-points) on 4 vCPUs (AMD EPYC), summing to 51 s.", "Together these used 60 vCPU-minutes."]}}